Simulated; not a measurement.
{"formula": "YMg2Pd", "space_group": "Cmcm", "property": "surface energy and work function", "of": {"face": "(1 0 0)", "termination": "YMg2Pd, with YMg2Pd at 2.09 Å beneath it as cut"}, "method": {"name": "r²SCAN on a slab", "program": "dft", "known_error": "In our r²SCAN tests, work functions were 0.2 eV too low on average and up to 0.7 (37 faces of 16 crystals), and five elements' mean surface energies within 21% of measurement; compounds' are untested."}, "notes": ["The surface stress is rough: in our test on one face of a metal, it went from 0.8 to 1.9 N/m with the mesh and the thickness.", "The cut breaks 19.0 Y–Mg (3.40 Å), 9.5 Mg–Pd (2.78 Å), 4.8 Mg–Mg (3.05 Å) and 4.8 Y–Pd (2.98 Å) bonds per nm², for the two new faces together.", "The slab is bare and stoichiometric. A learned potential (PET-OMat) chose its cut and starting positions, from which r²SCAN relaxed it. A reconstruction may have been missed, and no other thickness was tried."], "structure": {"cell": {"a": 4.186, "b": 10.139, "c": 8.288}, "sites": [["Y", "4c", 0, 0.0593, 0.25], ["Mg", "8f", 0, 0.35, 0.0537], ["Pd", "4c", 0, 0.7687, 0.25]], "relaxed_in": "r²SCAN", "starting_structure": "a calculated one from the Open Quantum Materials Database", "slab": {"atoms": 48, "thickness_A": 12.6, "surface_cell": {"a": 8.29, "b": 10.14, "gamma": 90.0}}}, "values": {"surface_energy_J_per_m2": 1.12, "work_function_eV": 3.4, "tensile_surface_stress_averaged_over_directions_N_per_m": 0.8, "outer_atoms_move_out_from_slab_middle_A": {"Y": -0.19, "Pd": -0.17, "Mg": 0.02}}, "ground_state": {"method": "r²SCAN", "program": "dft", "energy_above_hull_meV_per_atom": 0, "magnetic_order": "none"}, "run_times": {"this_property": ["The learned potential PET-OMat, first guess at the structure, which DFT may not use (8 atoms): 7 s on 4 vCPUs (Intel Xeon).", "The learned potential PET-OMat, screening and relaxations of candidate slabs, 3 runs (at most 112 atoms): from 21 s (1 face) to 2.7 min (13 faces) on 16 vCPUs, summing to 3.5 min.", "r²SCAN relaxation in a fixed cell, 3 runs (cell with vacuum, 4 steps): from 17 s (16 atoms, 81 k-points) to 57 s (48 atoms, 20 k-points) on 16 vCPUs (AMD EPYC), summing to 98 s.", "r²SCAN single point, 6 runs: from 13 s (8 atoms, 1,352 k-points) to 50 s (48 atoms, 42 k-points, cell with vacuum) on 16 vCPUs (AMD EPYC), summing to 2.9 min.", "Together these used 2.1 vCPU-hours.", "These runs were for 3 cuts of its faces together."]}}